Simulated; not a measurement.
{"formula": "Nb2OTe4Cl10", "space_group": "P-1", "property": "electric field gradients and quadrupole couplings", "method": {"name": "r²SCAN+rVV10", "program": "dft", "known_error": "In our tests on 74 crystals, 83 quadrupole couplings of various elements lay typically 10% from the measured ones, and within 25% four times in five, though small ones can be far off."}, "notes": ["The gradients are for atoms at rest. Vzz is the tensor's principal value of largest size. A coupling is the size of eQVzz/h, for the isotope's tabulated quadrupole moment Q (Stone, IAEA, INDC(NDS)-0833, 2021). A site's number counts its element's sites in the structure's order.", "Spin–orbit coupling is left out, which can move the gradients at and beside Te. In our tests it moved some heavy elements' by next to nothing, and Bi's in Bi₂Se₃ by over half."], "caution": "The crystal's structure or ground state is in some doubt; see the notes after the results.", "values": {"sites": {"Nb": {"Vzz_1e21_V_per_m2": -5.07, "asymmetry": 0.58, "isotope": "93Nb", "quadrupole_coupling_size_MHz": 39.2, "highest_NQR_line_MHz": 6.36}, "O": {"Vzz_1e21_V_per_m2": 1.09, "asymmetry": 0.55, "isotope": "17O", "quadrupole_coupling_size_MHz": 0.673, "highest_NQR_line_MHz": 0.192}, "Te1": {"Vzz_1e21_V_per_m2": -40.6, "asymmetry": 0.7}, "Te2": {"Vzz_1e21_V_per_m2": -48.2, "asymmetry": 0.64}, "Cl1": {"Vzz_1e21_V_per_m2": 7.76, "asymmetry": 0.38, "Vzz_axis": "at 16° to its shortest bond (to Nb)", "isotope": "35Cl", "quadrupole_coupling_size_MHz": 15.3, "highest_NQR_line_MHz": 7.84}, "Cl2": {"Vzz_1e21_V_per_m2": 7.37, "asymmetry": 0.41, "Vzz_axis": "towards a neighbouring Nb", "isotope": "35Cl", "quadrupole_coupling_size_MHz": 14.6, "highest_NQR_line_MHz": 7.48}, "Cl3": {"Vzz_1e21_V_per_m2": 6.37, "asymmetry": 0.3, "Vzz_axis": "towards a neighbouring Nb", "isotope": "35Cl", "quadrupole_coupling_size_MHz": 12.6, "highest_NQR_line_MHz": 6.38}, "Cl4": {"Vzz_1e21_V_per_m2": 6.72, "asymmetry": 0.28, "Vzz_axis": "towards a neighbouring Nb", "isotope": "35Cl", "quadrupole_coupling_size_MHz": 13.3, "highest_NQR_line_MHz": 6.73}, "Cl5": {"Vzz_1e21_V_per_m2": 8.04, "asymmetry": 0.26, "Vzz_axis": "at 12° to its shortest bond (to Nb)", "isotope": "35Cl", "quadrupole_coupling_size_MHz": 15.9, "highest_NQR_line_MHz": 8.02}}}, "structure": {"cell": {"a": 6.454, "b": 8.559, "c": 8.922, "alpha": 80.17, "beta": 85.29, "gamma": 73.29}, "sites": [["Nb", "2i", 0.0103, 0.1455, 0.1336], ["O", "1a", 0, 0, 0], ["Te", "2i", 0.3176, 0.5954, 0.3298], ["Te", "2i", 0.4195, 0.3012, 0.5139], ["Cl", "2i", 0.0257, 0.3324, 0.311], ["Cl", "2i", 0.1225, 0.0193, 0.6601], ["Cl", "2i", 0.1587, 0.3046, 0.9398], ["Cl", "2i", 0.3438, 0.6971, 0.9207], ["Cl", "2i", 0.3704, 0.9814, 0.2033]], "relaxed_in": "r²SCAN+rVV10", "starting_structure": "a calculated one from the Materials Project"}, "ground_state": {"method": "r²SCAN+rVV10", "program": "dft", "energy_above_hull_meV_per_atom": 0, "magnetic_order": "none"}, "notes_on_the_results": {"notes": ["By Löwdin's projections, Cl1's p orbital along the axis of Vzz holds 1.74 electrons, and the two across it 1.87 each on average; Cl2's p orbital along the axis of Vzz holds 1.72 electrons, and the two across it 1.84 each on average; Cl5's p orbital along the axis of Vzz holds 1.71 electrons, and the two across it 1.84 each on average. These counts move charge from anions to cations, so they compare only between sites with like neighbours, and to about 0.03 electron. In our tests an imbalance of under 0.2 electron followed the gradient poorly.", "The remaining notes are on the crystal's structure and ground state.", "In our tests on crystals of molecules, so narrow a gap in r²SCAN+rVV10 was typically 25 to 40% narrower than HSE06's."]}, "run_times": {"this_property": ["r²SCAN+rVV10 single point with electric field gradients (17 atoms, 96 k-points): 18 s on 16 vCPUs (AMD EPYC).", "r²SCAN+rVV10 single point (17 atoms, 96 k-points): 25 s on 16 vCPUs (AMD EPYC).", "Together these used 11 vCPU-minutes."]}}